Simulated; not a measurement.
{"formula": "MnIrGa", "space_group": "Pnma", "property": "orbital make-up of the electronic states", "method": {"name": "r²SCAN, with Löwdin's projections of the states", "program": "our DFT code", "known_error": "In our tests on 61 crystals, our DFT code and VASP agreed within 0.05 eV on a centre and 1 point on a share nine times in ten, but another choice of orbitals often changes a share by 10 to 60% of itself, and typically moves a centre by 0.1 eV, or by 0.3 for an early metal's d and 0.7 for a metal's p."}, "notes": ["Our DFT code projects the states on free atoms' orbitals, made orthogonal by Löwdin's method, and our own script averages over energy, so counts and shares are approximate.", "A shell's centre is the mean energy of the middle 80% of its filled states, over all its element's atoms, and its marks are the means around their 10% and 90% points. Its count includes its share of the bonds, so a formally empty shell has one too.", "Energies are from the Fermi level, and states are counted down to −12 eV, or −17 for Ga 4s and Ga 4p. A shell may have gaps between its marks, so its centre is a mean and needn't be a level. Weight in a distant band can pull a mark far out, and the centre too.", "Densities of states are of both spins, and are converged to about 5%, except beside narrow peaks and in dips. Those at the Fermi level are averaged over about 0.1 eV, so beside a steep edge they take in its tail.", "The rest of the states lies in shells that aren't named, such as most elements' outer s, or in no orbital, as between the atoms. Most metals' empty p shells aren't projected on, so their neighbours' counts and shares take in part of that weight.", "These states are calculated without spin–orbit coupling, which would split Ir 5d.", "The remaining notes are on the crystal's structure and ground state.", "A non-collinear magnetic order, of which none was calculated, may be lower.", "r²SCAN can give a metal moments that are too large, or that the real one lacks, and can choose the wrong order.", "r²SCAN's large moments on Mn made several metals' volumes over 5% too large in our tests."], "caution": "The crystal's structure or ground state is in some doubt; see the notes after the results.", "values": {"filled_shells": {"Mn 3d": {"electrons_per_atom": 5.6, "centre_eV": -3.19, "lower_mark_eV": -5.0, "upper_mark_eV": -1.3}, "Ir 5d": {"electrons_per_atom": 8.1, "centre_eV": -3.02, "lower_mark_eV": -5.4, "upper_mark_eV": -1.1}, "Ga 4s": {"electrons_per_atom": 1.2, "centre_eV": -7.72, "lower_mark_eV": -9.9, "upper_mark_eV": -3.0}, "Ga 4p": {"electrons_per_atom": 2.5, "centre_eV": -4.27, "lower_mark_eV": -7.7, "upper_mark_eV": -1.1}}, "states_at_the_fermi_level_per_eV_per_atom": 0.33, "mean_states_per_eV_per_atom_in_ranges_from_the_fermi_level": {"−1.5 to 0 eV": 0.55, "−0.3 to 0 eV": 0.43, "0 to 0.3 eV": 0.26, "0 to 1.5 eV": 0.51}, "shares_at_the_fermi_level_percent": {"Ir 5d": 35, "Mn 3d": 29, "Ga 4p": 18, "Ga 4s": 5, "the rest": 13}, "states_at_the_fermi_level_per_eV_per_atom_of_its_element": {"Mn 3d": 0.29, "Ir 5d": 0.34, "Ga 4s": 0.05, "Ga 4p": 0.17}}, "structure": {"cell": {"a": 5.356, "b": 4.078, "c": 7.764}, "sites": [["Mn", "4c", 0.0548, 0.25, 0.2415], ["Ir", "4c", 0.1839, 0.25, 0.575], ["Ga", "4c", 0.1862, 0.25, 0.9064]], "relaxed_in": "r²SCAN", "starting_structure": "a calculated one from the Open Quantum Materials Database"}, "ground_state": {"method": "r²SCAN", "program": "our DFT code", "energy_above_hull_meV_per_atom": 0, "magnetic_order": "antiferromagnetic"}, "notes_on_the_results": {"notes": ["Within 1.5 eV of the Fermi level the density of states, per eV and atom and averaged over about 0.1 eV, is highest (0.85) at the lower end of that range. Within 1.5 eV of the Fermi level it is lowest (0.23) at +0.25 eV.", "The remaining notes are on the crystal's structure and ground state.", "In its magnetic order, a distortion strains the crystal by up to 1.1% and shifts atoms by up to 0.03 Å, which is averaged out in the structure that is given."]}, "run_times": {"this_property": ["Our DFT code, r²SCAN single point with density of states (24 atoms, 144 k-points, 1,024-point k-mesh for the density of states, spin-polarised): 2.3 min on 16 vCPUs (AMD EPYC)."]}}